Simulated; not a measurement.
{"formula": "Nb2CoB2", "space_group": "P4/mbm", "property": "magnetic moments under pressure", "method": {"name": "r²SCAN, from cells of slightly less and more volume with the shape and atoms relaxed, at 0 K", "program": "dft", "known_error": "In our tests of r²SCAN on three strongly magnetic metals, the net moment's fall with pressure was within 12% of the measured one in two of them, but three times too small in YFe₂, and in 29 crystals whose d ln m/d ln V was 1 or more, another meta-GGA found no magnetic order in half, and typically differed by a factor of two in the rest."}, "notes": ["The remaining notes are on the crystal's structure and ground state.", "r²SCAN puts the magnetic metals Cr, Fe and Co too low in energy beside many of their compounds, so one that has been made can seem unstable, most of all where that element is among its competing phases.", "r²SCAN can give a metal moments that are too large, or that the real one lacks, and can choose the wrong order."], "structure": {"cell": {"a": 5.866, "c": 3.292}, "sites": [["Nb", "4g", 0.1817, 0.6817, 0], ["Co", "2b", 0, 0, 0.5], ["B", "4h", 0.3922, 0.8922, 0.5]], "relaxed_in": "r²SCAN", "starting_structure": "a calculated one from the Alexandria database"}, "values": {"log_moment_slope_with_log_volume": 0.44, "hydrostatic_bulk_modulus_GPa": 254}, "ground_state": {"method": "r²SCAN", "program": "dft", "energy_above_hull_meV_per_atom": 17, "magnetic_order": "ferromagnetic"}, "notes_on_the_results": {"notes": ["With 2% less and more volume (steps of 0.02 in ln V), and the shape and atoms relaxed, in the same magnetic order, the pressure changes by +5.30 and −4.87 GPa, which is a bulk modulus of 254 GPa. Each 1% of volume changes a by 0.36% and c by 0.29%.", "The integral of the spin density's size, which is 0.44 μB per atom, changes by −0.87% when squeezed and by +0.88% when stretched, so d ln m/d ln V is 0.44. The net moment changes by −0.013 and +0.013 μB per formula unit."]}, "run_times": {"this_property": ["r²SCAN relaxation in a fixed cell, 5 runs (10 atoms, 720 k-points, spin-polarised): from 10 s (1 step) to 20 s (4 steps) on 16 vCPUs (AMD EPYC), summing to 71 s."]}}